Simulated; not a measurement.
{"formula": "AgSbSe2", "space_group": "Pnma", "property": "Mössbauer parameters", "of": {"nucleus": "121Sb"}, "method": {"name": "r²SCAN+rVV10", "program": "dft", "known_error": "In our tests its isomer shifts missed 16 measured ones by 0.5 mm/s on average, and its quadrupole couplings missed 83 measured ones of various elements, three of them Sb's, by 10% in the median."}, "notes": ["The parameters are for atoms at rest. Velocities are for the γ ray of 37.13 keV. The coupling is eQVzz, for the ground level's tabulated quadrupole moment Q of −543 mb (Stone, IAEA, INDC(NDS)-0833, 2021).", "The isomer shift is against InSb, from the density at the nucleus by a straight line that is fitted to the measured shifts of 16 sites. In our tests that line put InSb itself at +0.47 mm/s, and not at zero. How well it ranks similar crystals hasn't been tested.", "Spin–orbit coupling is left out, which can move the gradients at and beside Sb. In our tests it moved some heavy elements' by next to nothing, and Bi's in Bi₂Se₃ by over half.", "The remaining notes are on the crystal's structure and ground state.", "r²SCAN+rVV10 puts Cu's and Ag's filled d levels too high, so such a compound's gap is typically 0.6 to 1.1 eV too narrow, and can close."], "caution": "The crystal's structure or ground state is in some doubt; see the notes after the results.", "structure": {"cell": {"a": 6.458, "b": 4.052, "c": 16.142}, "sites": [["Ag", "4c", 0.2356, 0.25, 0.176], ["Sb", "4c", 0.2416, 0.25, 0.9434], ["Se", "4c", 0.1376, 0.25, 0.5812], ["Se", "4c", 0.328, 0.25, 0.3339]], "relaxed_in": "r²SCAN+rVV10", "starting_structure": "a calculated one from the Open Quantum Materials Database"}, "values": {"sites": {"Sb": {"isomer_shift_mm_per_s": -5.38, "quadrupole_coupling_mm_per_s": 8.87, "Vzz_1e21_V_per_m2": -20.2, "asymmetry": 0.05, "Vzz_axis": "at 25° to its shortest bond (to Se)"}}}, "ground_state": {"method": "r²SCAN+rVV10", "program": "dft", "energy_above_hull_meV_per_atom": 28, "magnetic_order": "none"}, "notes_on_the_results": {"notes": ["By Löwdin's projections, Sb's valence shell holds 1.87 s and 2.54 p electrons, of which the p orbital along the axis of Vzz holds 0.96 electrons, and the two across it 0.79 each on average. These counts move charge from anions to cations, so they compare only between sites with like neighbours, and to about 0.03 electron. In our tests an imbalance of under 0.2 electron followed the gradient poorly. In a few test crystals an s electron was worth about −19 mm/s of shift, and a p electron +1.", "The remaining notes are on the crystal's structure and ground state.", "The crystal lies 28 meV per atom above another structure of this formula, one built by analogy in space group C2/c."]}, "run_times": {"this_property": ["r²SCAN+rVV10 single point with electric field gradients (16 atoms, 100 k-points): 28 s on 16 vCPUs (Intel Xeon).", "r²SCAN+rVV10 single point (16 atoms, 100 k-points): 23 s on 16 vCPUs (Intel Xeon).", "Together these used 14 vCPU-minutes."]}}